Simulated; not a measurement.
{"material": "amorphous In₅₆Al₁₈Sn₁₅Si₁₁ oxide", "family": "amorphous oxide semiconductors", "design": {"base": "In", "second": "Al", "second_percent": 18, "third": "Sn", "third_percent": 15, "fourth": "Si", "fourth_percent": 11}, "nominal_atomic_percent": {"Al": 6.84, "In": 21.29, "O": 61.98, "Si": 4.18, "Sn": 5.7}, "method": "One cell of this glass, which learned potentials quenched from the melt and DFT then relaxed. One cell's values scatter about the glass's. Springs kept the hot anions from pairing. So fast a quench leaves more disorder than a real glass has, and the composition may really crystallise or unmix. VASP then calculated the cells in r²SCAN+rVV10 at one k-point, without spin. A cell counts as relaxed if no force is over 0.15 eV/Å. A learned potential proposes how the ions follow a strain or a field, and directions in which it slides are pinned. That can leave one cell's modulus a fifth too high. The moduli are Voigt's averages, an upper bound. Neighbours are counted within 1.32 times the cation's usual distance to its three nearest anions, and their means are over the cations. The mean bond length averages each kind of bond's median. The formation energy is from the elements' crystals and molecules, whose runs had their own cutoff and k-meshes, with no correction. The electrons' responses are plain r²SCAN's. The spectrum is of independent electrons on a finer mesh, with the empty bands raised by HSE06's shift. Tauc's line is fitted where α is 30,000 to 200,000 per cm, and no gap is given where it ends well below the cells' lowest transitions. The index is at 633 nm, from ε∞ in a finite field, with that spectrum's dispersion.", "check_against_measurements": {"summary": "Against measurements on dense films and bulk glasses of oxides and oxynitrides, this method's mean error, and its root-mean-square error in a change, were: density 1% low and 5% (45 cases); Young's modulus 18% low and 21% (29 cases); index 1% high and 3% (34 cases); dielectric constant κ 3% low and 37% (76 cases); Tauc gap 13% low and 23% (31 cases, and 1 with no value). Over amorphous materials of all sorts, they were 1% high and 2% for 50 bond lengths, and 1% high and 13% for 53 coordination numbers. No formation energy or thermal conductivity was compared.", "properties": {"density": {"bar": "met", "least_change_taken_as_resolved": "12%"}, "Young's modulus": {"bar": "missed, with an error in a change of 21% (23% among films), against a bar of 11% and 64% for predicting no change", "least_change_taken_as_resolved": "26%"}, "refractive index": {"bar": "missed, with an error in a change of 4.1% among films, against a bar of 3.5% and 19% for predicting no change", "least_change_taken_as_resolved": "7%"}, "dielectric constant κ": {"bar": "missed, with an error in a change of 37% (45% among films), against a bar of 15% and 90% for predicting no change", "least_change_taken_as_resolved": "57%"}, "mean bond length": {"bar": "missed, with an error in a change of 2.7% among films, against a bar of 2% and 22% for predicting no change", "least_change_taken_as_resolved": "4%"}, "mean coordination number": {"bar": "missed, with an error in a change of 13% (15% among films), against a bar of 10% and 69% for predicting no change", "least_change_taken_as_resolved": "17%"}}}, "atoms_in_the_cell": {"Al": 7, "In": 21, "O": 62, "Si": 4, "Sn": 6}, "density_g_per_cm3": 5.719, "youngs_modulus_gpa": 117.416, "mean_coordination": 5.237, "mean_bond_length_angstrom": 2.036, "formation_energy_ev_per_atom": -2.173, "bulk_modulus_gpa": 109.841, "shear_modulus_gpa": 44.414, "failures": [], "structure_from_the_learned_potential": {"cubic_cell_side_angstrom": 10.881, "positions_angstrom": {"Al": [[5.668, 10.359, 3.585], [3.113, 9.649, 5.249], [7.704, 1.737, 7.646], [0.63, 8.348, 9.597], [0.228, 9.586, 1.266], [0.465, 9.843, 4.35], [4.702, 4.54, 7.832]], "In": [[1.246, 4.623, 1.898], [10.256, 2.714, 8.787], [8.592, 1.63, 4.477], [5.653, 5.261, 3.241], [5.533, 7.376, 5.653], [6.421, 7.384, 8.952], [4.764, 1.428, 9.206], [0.48, 4.169, 5.76], [6.859, 10.224, 6.466], [7.561, 4.616, 6.29], [8.555, 8.509, 3.453], [9.347, 5.269, 3.518], [9.131, 6.501, 0.398], [8.853, 9.868, 9.961], [3.184, 10.401, 0.797], [10.03, 1.821, 1.017], [3.347, 6.951, 0.621], [2.461, 1.366, 6.595], [2.447, 3.282, 10.02], [9.273, 7.852, 6.437], [7.301, 4.206, 9.761]], "O": [[0.019, 2.889, 2.515], [8.24, 3.364, 8.046], [0.417, 1.509, 7.358], [0.508, 2.621, 10.468], [3.672, 7.504, 6.779], [5.46, 3.499, 9.088], [3.0, 10.155, 6.953], [6.316, 0.765, 8.025], [1.567, 6.131, 6.256], [10.465, 0.633, 4.109], [10.144, 8.274, 0.031], [0.088, 9.906, 8.994], [7.59, 4.409, 2.624], [7.488, 8.514, 5.38], [7.928, 7.169, 1.988], [1.639, 8.874, 0.222], [9.619, 7.021, 4.554], [8.542, 9.358, 7.835], [7.057, 8.855, 10.432], [4.151, 6.3, 4.371], [1.875, 8.544, 4.587], [2.134, 6.561, 2.261], [8.844, 5.973, 7.266], [8.945, 1.003, 8.921], [2.611, 2.911, 2.516], [4.362, 1.346, 5.603], [6.796, 9.412, 2.614], [5.726, 8.767, 7.512], [0.806, 5.161, 3.982], [6.835, 5.884, 4.823], [9.807, 10.73, 0.715], [3.119, 2.375, 8.312], [8.358, 3.077, 0.314], [5.226, 3.176, 3.784], [6.793, 2.658, 5.926], [0.117, 4.459, 7.786], [7.239, 6.143, 10.366], [1.679, 2.666, 5.149], [5.977, 3.018, 1.149], [9.292, 3.775, 5.091], [10.208, 5.383, 1.671], [1.416, 0.122, 1.857], [10.55, 9.46, 5.911], [4.554, 0.37, 2.508], [9.539, 5.018, 9.741], [8.156, 1.808, 2.46], [6.816, 0.34, 4.592], [10.593, 7.151, 8.538], [8.641, 0.844, 6.418], [3.162, 5.284, 8.251], [6.051, 5.741, 7.584], [4.751, 9.312, 4.72], [4.468, 7.545, 9.726], [4.573, 3.918, 6.226], [2.004, 0.054, 4.635], [2.062, 7.745, 8.595], [3.926, 10.444, 9.672], [4.318, 8.745, 1.358], [10.544, 9.101, 2.908], [2.441, 4.989, 0.194], [5.246, 6.277, 1.495], [3.695, 1.79, 0.202]], "Si": [[7.498, 3.078, 1.717], [2.537, 6.564, 7.495], [10.03, 5.671, 8.36], [5.192, 2.692, 5.4]], "Sn": [[6.222, 8.06, 1.232], [4.406, 2.272, 2.08], [10.161, 10.747, 7.404], [2.183, 6.629, 4.249], [3.812, 8.953, 8.371], [1.28, 1.603, 3.44]]}}, "structure_relaxed_by_dft": {"cubic_cell_side_angstrom": 10.864, "positions_angstrom": {"Al": [[5.659, 10.338, 3.569], [3.11, 9.632, 5.242], [7.681, 1.744, 7.626], [0.63, 8.345, 9.585], [0.223, 9.57, 1.263], [0.47, 9.827, 4.342], [4.695, 4.556, 7.809]], "In": [[1.239, 4.618, 1.893], [10.225, 2.724, 8.794], [8.589, 1.626, 4.465], [5.648, 5.242, 3.238], [5.528, 7.343, 5.66], [6.435, 7.397, 8.925], [4.751, 1.424, 9.195], [0.466, 4.148, 5.743], [6.822, 10.216, 6.439], [7.552, 4.606, 6.279], [8.543, 8.5, 3.457], [9.32, 5.274, 3.507], [9.125, 6.495, 0.391], [8.837, 9.864, 9.945], [3.18, 10.382, 0.798], [10.038, 1.813, 1.024], [3.352, 6.931, 0.619], [2.445, 1.356, 6.593], [2.445, 3.298, 9.982], [9.265, 7.844, 6.431], [7.266, 4.196, 9.766]], "O": [[0.014, 2.891, 2.531], [8.206, 3.371, 8.04], [0.405, 1.525, 7.343], [0.518, 2.632, 10.46], [3.66, 7.485, 6.768], [5.428, 3.514, 9.072], [2.98, 10.128, 6.95], [6.297, 0.769, 8.013], [1.543, 6.127, 6.248], [10.454, 0.631, 4.112], [10.132, 8.27, 0.032], [0.099, 9.903, 8.972], [7.579, 4.387, 2.615], [7.473, 8.498, 5.376], [7.926, 7.141, 2.0], [1.634, 8.881, 0.221], [9.627, 7.016, 4.553], [8.52, 9.33, 7.833], [7.059, 8.844, 10.424], [4.147, 6.285, 4.362], [1.877, 8.532, 4.571], [2.131, 6.569, 2.257], [8.822, 5.968, 7.26], [8.923, 1.011, 8.911], [2.617, 2.928, 2.524], [4.359, 1.327, 5.615], [6.783, 9.385, 2.602], [5.707, 8.765, 7.498], [0.805, 5.145, 3.972], [6.842, 5.874, 4.805], [9.789, 10.713, 0.714], [3.104, 2.351, 8.301], [8.357, 3.066, 0.302], [5.223, 3.153, 3.779], [6.779, 2.645, 5.934], [0.115, 4.451, 7.767], [7.233, 6.143, 10.338], [1.691, 2.663, 5.144], [5.974, 2.996, 1.131], [9.266, 3.763, 5.082], [10.191, 5.368, 1.66], [1.41, 0.138, 1.857], [10.549, 9.448, 5.91], [4.543, 0.368, 2.501], [9.535, 5.004, 9.73], [8.155, 1.786, 2.447], [6.816, 0.341, 4.562], [10.572, 7.151, 8.524], [8.618, 0.838, 6.408], [3.137, 5.256, 8.233], [6.03, 5.765, 7.545], [4.751, 9.299, 4.719], [4.478, 7.518, 9.705], [4.565, 3.918, 6.21], [2.008, 0.054, 4.627], [2.061, 7.724, 8.602], [3.93, 10.421, 9.665], [4.317, 8.723, 1.355], [10.527, 9.09, 2.903], [2.442, 4.988, 0.195], [5.241, 6.242, 1.487], [3.679, 1.796, 0.197]], "Si": [[7.497, 3.056, 1.705], [2.518, 6.55, 7.486], [10.017, 5.664, 8.347], [5.183, 2.677, 5.397]], "Sn": [[6.219, 8.026, 1.225], [4.397, 2.271, 2.066], [10.14, 10.74, 7.392], [2.175, 6.613, 4.242], [3.805, 8.933, 8.366], [1.287, 1.607, 3.439]]}}, "run_times": ["melt and quench on the learned potential PET-MAD-S 1.6 (with VASP's single points, to correct its pressure), 6 runs (97 to 100 atoms): 1,964 to 4,977 s each on 16 vCPUs (AMD EPYC, Intel Xeon).", "r²SCAN+rVV10 relaxation in VASP, 6 runs (97 to 100 atoms): 557 to 1,842 s each on 16 vCPUs (AMD EPYC, Intel Xeon).", "r²SCAN response to a field in VASP, 4 runs (97 to 100 atoms): 1,649 to 2,990 s each on 16 vCPUs (AMD EPYC, Intel Xeon).", "r²SCAN+rVV10 force constants in VASP, 4 runs (97 to 100 atoms): 827 to 1,096 s each on 16 vCPUs (AMD EPYC, Intel Xeon).", "r²SCAN+rVV10 elastic constants in VASP, 6 runs (97 to 100 atoms): 1,020 to 1,923 s each on 16 vCPUs (AMD EPYC, Intel Xeon).", "HSE06 levels in VASP, 4 runs (97 to 100 atoms): 189 to 332 s each on 16 vCPUs (AMD EPYC, Intel Xeon).", "r²SCAN optical spectrum in VASP, 4 runs (97 to 100 atoms): 887 to 2,167 s each on 16 vCPUs (AMD EPYC, Intel Xeon)."]}